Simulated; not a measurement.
{"formula": "Ti4GeSi", "space_group": "P4/mcc", "property": "Bader charges", "method": {"name": "r²SCAN, with Bader's analysis of the density", "program": "our DFT code", "known_error": "In our tests on over 100 crystals, our DFT code's and VASP's mean charges of an element differed by 0.01 e in the median, and by about 0.3 e at most, in perchlorates, where our DFT code's match a calculation with all the electrons."}, "notes": ["A Bader charge is not an oxidation state: in a salt it's usually smaller, and in an alloy it also counts how the atoms share the space.", "Our own script averages the atoms' charges, and gives any maximum of the density on a bond between two like atoms of a non-metal or metalloid to those atoms.", "Electrons between the atoms, as in an electride, count as an atom's unless the density has a maximum there."], "structure": {"cell": {"a": 6.158, "c": 4.994}, "sites": [["Ti", "8m", 0.156, 0.3503, 0], ["Ge", "2a", 0, 0, 0.25], ["Si", "2c", 0.5, 0.5, 0.25]], "relaxed_in": "r²SCAN", "starting_structure": "a calculated one from the Alexandria database"}, "values": {"mean_charges_e": {"Ti": 0.82, "Ge": -1.56, "Si": -1.73}, "mean_basin_volumes_Å3": {"Ti": 13.4, "Ge": 20.7, "Si": 20.4}}, "ground_state": {"method": "r²SCAN", "program": "our DFT code", "energy_above_hull_meV_per_atom": 44, "magnetic_order": "none"}, "run_times": {"this_property": ["Our DFT code, r²SCAN single point with Bader charges (12 atoms, 448 k-points): 29 s on 4 vCPUs (AMD EPYC)."]}}